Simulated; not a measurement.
{"formula": "K2CdSn", "space_group": "Cmcm", "property": "band gap", "method": {"name": "HSE06, without phonons or spin–orbit coupling, but for the values that name the coupling", "program": "dft", "known_error": "In our tests on 27 semiconductors to which it gave under 1 eV, HSE06 missed the measured gap by 0.2 eV on average."}, "notes": ["The change that spin–orbit coupling makes to the gap is from HSE06 made self-consistent with it.", "Coordinates of k are in the reciprocal axes of the conventional cell."], "caution": "The crystal's structure or ground state is in some doubt; see the notes after the results.", "values": {"band_gap_eV": 0.29, "gap_type": "indirect", "valence_top_at": "zone-boundary point k = (1, 0, 0)", "conduction_bottom_at": "Γ", "least_direct_gap_eV": 0.6, "least_direct_gap_at": "zone-boundary point k = (1, 0, 0)", "band_gap_with_spin_orbit_eV": 0.3, "least_direct_gap_with_spin_orbit_eV": 0.61}, "structure": {"cell": {"a": 10.929, "b": 8.58, "c": 6.457}, "sites": [["K", "8g", 0.172, 0.3567, 0.25], ["Cd", "4a", 0, 0, 0], ["Sn", "4c", 0, 0.7364, 0.25]], "relaxed_in": "r²SCAN", "starting_structure": "a calculated one from the Alexandria database"}, "ground_state": {"method": "r²SCAN", "program": "dft", "energy_above_hull_meV_per_atom": 0, "band_gap_eV": 0.17, "band_gap_with_spin_orbit_eV": 0.18, "magnetic_order": "none"}, "notes_on_the_results": {"notes": ["The remaining notes are on the crystal's structure and ground state.", "Learned potentials relaxed some other structures of this formula and put them higher, and DFT didn't calculate them, so one may still be lower."]}, "run_times": {"this_property": ["HSE06 single point with band energies, 3 runs (8 atoms): from 13 s (3×3×3 k-mesh, bands at 1 k-point) to 50 s (75 k-points, bands at 6 k-points) on 16 vCPUs (Intel Xeon), summing to 93 s.", "HSE06+SOC single point with band energies (8 atoms, 3×3×3 k-mesh, bands at 1 k-point): 72 s on 16 vCPUs (Intel Xeon).", "Together these used 44 vCPU-minutes."]}}